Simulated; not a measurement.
{"formula": "Ta3W2Ir", "space_group": "P4/mmm", "property": "Bader charges", "method": {"name": "r²SCAN, with Bader's analysis of the density", "program": "our DFT code", "known_error": "In our tests on over 100 crystals, our DFT code's and VASP's mean charges of an element differed by 0.01 e in the median, and by about 0.3 e at most, in perchlorates, where our DFT code's match a calculation with all the electrons."}, "notes": ["Sites are numbered by element in the order of the structure's list, and are given only where an element's atoms differ by 0.05 e or more.", "A Bader charge is not an oxidation state: in a salt it's usually smaller, and in an alloy it also counts how the atoms share the space.", "Our own script averages the atoms' charges, and gives any maximum of the density on a bond between two like atoms of a non-metal or metalloid to those atoms.", "Electrons between the atoms, as in an electride, count as an atom's unless the density has a maximum there.", "The values leave out spin–orbit coupling."], "structure": {"cell": {"a": 3.231, "c": 9.548}, "sites": [["Ta", "1a", 0, 0, 0], ["Ta", "2g", 0, 0, 0.3331], ["W", "2h", 0.5, 0.5, 0.1704], ["Ir", "1d", 0.5, 0.5, 0.5]], "relaxed_in": "r²SCAN", "starting_structure": "a calculated one from the Alexandria database"}, "values": {"mean_charges_e": {"Ta": 0.98, "W": -0.68, "Ir": -1.56}, "charges_of_unlike_sites_e": {"Ta1": 0.78, "Ta2": 1.07}, "mean_basin_volumes_Å3": {"Ta": 14.0, "W": 18.6, "Ir": 20.5}}, "ground_state": {"method": "r²SCAN", "program": "our DFT code", "energy_above_hull_meV_per_atom": 82, "magnetic_order": "none"}, "run_times": {"this_property": ["Our DFT code, r²SCAN single point with Bader charges (6 atoms, 864 k-points): 30 s on 4 vCPUs (AMD EPYC)."]}}